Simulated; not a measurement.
{"material": "amorphous Y₀.₉Ga₀.₁O₁.₅ on Si", "family": "amorphous insulators on silicon, germanium and other cubic channels", "design": {"channel": "Si", "host": "Y", "guest": "Ga", "share": 0.1, "nitrogen": 0}, "what": "one periodic stack of amorphous Y₀.₉Ga₀.₁O₁.₅ and Si(001), with two interfaces", "formula": "Ga4Y40O82Si88", "method": "A stack is periodic, with two abrupt interfaces on Si(001), and has no native oxide, interlayer, hydrogen or fixed charge. The insulator has just enough extra anions to take the electrons of the faces' cut bonds. The insulator was melted and quenched between the faces by the learned potential PET-MAD, with every mass set to 25 u, under restraints that keep the channel whole, its back bonds free of anions, the anions apart and the film unpolarised. Then r²SCAN relaxed it for up to about eight steps at one k-point, with the channel's inner planes held, and lined up the two sides by the potentials at their atoms. The insulator's edges are medians over 6 cells of the glass alone, which PET-MAD quenched and r²SCAN relaxed. They are from PBE0 with 1/ε∞ of exact exchange, in one snapshot of PET-MAD's zero-point and 300 K vibrations. The channel's edges are HSE06's at r²SCAN's lattice, with the valence edge raised as spin–orbit coupling raises r²SCAN's. The code is our DFT code, but for the channel's lattice and spin–orbit shift and the glass's ε∞, which are VASP's.", "check_against_measurements": {"summary": "This method failed its check, against internal photoemission from one group on 12 channels and photoemission from seven groups on silicon. Between channels, a change in the insulator's conduction edge over the channel's valence edge was 0.68 eV off (root mean square), where 0.5 was allowed and predicting no change gives 0.70. A change of insulator was 0.69 eV off for electrons, against 0.64, and 0.87 for holes, against 0.92. Without silica, both were about twice as far off as predicting no change. Against internal photoemission, the conduction edges of insulators other than silica lay 0.5 eV too low on silicon, on average, and 0.5 eV too high on germanium. Barriers for holes were 0.7 eV too high on average, and Al₂O₃'s and HfO₂'s on silicon 0.9 to 2.3 eV too high. Nine of the alloy channels weren't compared, SiGe among them. The channel's gap, which the barrier for electrons subtracts, is unchecked, as are the density, the permittivity and the bonds.", "properties": {}}, "caveats": ["The potential feels no long-range field, and it sets where the ions near the interface end up, and so the interface's dipole. Melting eight pairs again in r²SCAN moved their mean barriers by up to 0.7 eV, and the standard errors leave that out.", "A stack has a gap if r²SCAN gives it over 0.3 eV at its one k-point. The others are averaged in, and the mean is unsound if they are the majority.", "By our own rule, a cell is partly crystallised if its cations' strongest Bragg peak is over half a perfect crystal's. Glassy ones have 0.15 to 0.4 of it, and some lie between.", "The hybrid's gaps of these glasses can miss those of real films by about 2 eV either way. Silica's is 9.9 eV against a measured 8.9 (Afanas'ev and Stesmans, 2000)."], "against_photoemission": "This very pair wasn't compared. In the check's Y₂O₃ on Si, the insulator's conduction edge over the channel's valence edge is 0.13 eV below the median of 2 series of measurements (whose values span 0.4 eV), and the barrier for holes is 0.14 eV below the median of 2 series of measurements (whose values span 0.8 eV). This design may miss by another amount.", "this_stack": {"electron_barrier_ev": 2.28, "hole_barrier_ev": 2.277, "r2scan_gap_at_one_k_point_ev": 1.195}, "mean_of_all_stacks": {"electron_barrier_ev": 1.651, "hole_barrier_ev": 2.909, "percent_with_a_gap": 100.0}, "partly_crystallised": false, "strongest_bragg_peak_of_the_cations": 0.243, "mean_atom_of_the_channel_faces": {"bonds_to_insulator_anions": 2.0, "bonds_to_insulator_cations": 0.0, "bonds_along_the_face": 0.0, "share_with_under_four_bonds": 0.0}, "largest_force_left_ev_angstrom": 0.079, "quench_ps": 14.1, "structure_from_learned_potential": {"lattice_angstrom": [[10.88, 0.0, 0.0], [0.0, 10.88, 0.0], [0.0, 0.0, 30.589]], "sites_fractional": [["Si", 0.9859, 0.9751, 0.4446], ["Si", 0.2722, 0.271, 0.4429], ["Si", 0.0357, 0.5152, 0.4492], ["Si", 0.2284, 0.7334, 0.4454], ["Si", 0.536, 0.0232, 0.449], ["Si", 0.7323, 0.2451, 0.4452], ["Si", 0.4819, 0.4764, 0.4418], ["Si", 0.7714, 0.7729, 0.4491], ["Si", 0.1318, 0.3796, 0.3994], ["Si", 0.3817, 0.121, 0.4027], ["Si", 0.1204, 0.8672, 0.3985], ["Si", 0.3737, 0.6266, 0.402], ["Si", 0.6224, 0.3717, 0.3974], ["Si", 0.8775, 0.1277, 0.4037], ["Si", 0.634, 0.8797, 0.4023], ["Si", 0.8789, 0.6218, 0.4063], ["Si", 0.0014, 0.2512, 0.3573], ["Si", 0.2501, 0.9987, 0.3572], ["Si", 0.9944, 0.744, 0.3557], ["Si", 0.2539, 0.5039, 0.3548], ["Si", 0.4979, 0.2462, 0.3547], ["Si", 0.7541, 0.0042, 0.3564], ["Si", 0.5024, 0.753, 0.3582], ["Si", 0.7528, 0.5024, 0.3575], ["Si", 0.125, 0.125, 0.3112], ["Si", 0.375, 0.375, 0.3112], ["Si", 0.125, 0.625, 0.3112], ["Si", 0.375, 0.875, 0.3112], ["Si", 0.625, 0.125, 0.3112], ["Si", 0.875, 0.375, 0.3112], ["Si", 0.625, 0.625, 0.3112], ["Si", 0.875, 0.875, 0.3112], ["Si", 0.0, 0.0, 0.2668], ["Si", 0.25, 0.25, 0.2668], ["Si", 0.0, 0.5, 0.2668], ["Si", 0.25, 0.75, 0.2668], ["Si", 0.5, 0.0, 0.2668], ["Si", 0.75, 0.25, 0.2668], ["Si", 0.5, 0.5, 0.2668], ["Si", 0.75, 0.75, 0.2668], ["Si", 0.125, 0.375, 0.2223], ["Si", 0.375, 0.125, 0.2223], ["Si", 0.125, 0.875, 0.2223], ["Si", 0.375, 0.625, 0.2223], ["Si", 0.625, 0.375, 0.2223], ["Si", 0.875, 0.125, 0.2223], ["Si", 0.625, 0.875, 0.2223], ["Si", 0.875, 0.625, 0.2223], ["Si", 0.0, 0.25, 0.1778], ["Si", 0.25, 0.0, 0.1778], ["Si", 0.0, 0.75, 0.1778], ["Si", 0.25, 0.5, 0.1778], ["Si", 0.5, 0.25, 0.1778], ["Si", 0.75, 0.0, 0.1778], ["Si", 0.5, 0.75, 0.1778], ["Si", 0.75, 0.5, 0.1778], ["Si", 0.125, 0.125, 0.1334], ["Si", 0.375, 0.375, 0.1334], ["Si", 0.125, 0.625, 0.1334], ["Si", 0.375, 0.875, 0.1334], ["Si", 0.625, 0.125, 0.1334], ["Si", 0.875, 0.375, 0.1334], ["Si", 0.625, 0.625, 0.1334], ["Si", 0.875, 0.875, 0.1334], ["Si", 0.9975, 0.002, 0.0875], ["Si", 0.2499, 0.2506, 0.0869], ["Si", 0.9983, 0.5012, 0.0883], ["Si", 0.2496, 0.7535, 0.0903], ["Si", 0.5005, 0.9986, 0.0879], ["Si", 0.7472, 0.2507, 0.0891], ["Si", 0.499, 0.5011, 0.0874], ["Si", 0.7471, 0.7521, 0.086], ["Si", 0.1197, 0.3752, 0.0422], ["Si", 0.3816, 0.127, 0.0425], ["Si", 0.1342, 0.8829, 0.045], ["Si", 0.3721, 0.6321, 0.0449], ["Si", 0.6248, 0.3743, 0.0431], ["Si", 0.8615, 0.1202, 0.0431], ["Si", 0.6154, 0.872, 0.0393], ["Si", 0.8765, 0.627, 0.0421], ["Si", 0.9696, 0.2606, 0.0008], ["Si", 0.2761, 0.9872, 0.9974], ["Si", 0.0253, 0.7435, 0.0025], ["Si", 0.2285, 0.5306, 0.0019], ["Si", 0.5174, 0.2382, 0.9958], ["Si", 0.7152, 0.0189, 0.995], ["Si", 0.4678, 0.7655, 0.9931], ["Si", 0.7661, 0.4806, 0.9986], ["O", 0.115, 0.6393, 0.8295], ["Y", 0.0896, 0.5997, 0.5558], ["O", 0.557, 0.1448, 0.7702], ["O", 0.9228, 0.6115, 0.8908], ["Y", 0.2431, 0.2975, 0.6353], ["Y", 0.4969, 0.8752, 0.6665], ["Y", 0.7367, 0.1348, 0.7326], ["O", 0.4106, 0.9456, 0.7269], ["Y", 0.0595, 0.0017, 0.7181], ["O", 0.571, 0.3314, 0.7095], ["O", 0.2105, 0.2116, 0.4862], ["Y", 0.1748, 0.869, 0.613], ["O", 0.902, 0.7862, 0.7936], ["Y", 0.5859, 0.3341, 0.8039], ["O", 0.8786, 0.8776, 0.4651], ["O", 0.7639, 0.8476, 0.5785], ["Y", 0.1026, 0.3192, 0.7307], ["Ga", 0.7807, 0.8723, 0.8259], ["Y", 0.7255, 0.5235, 0.5264], ["Y", 0.7996, 0.4412, 0.7186], ["O", 0.4057, 0.7735, 0.8105], ["O", 0.5452, 0.2277, 0.8633], ["O", 0.8709, 0.3717, 0.985], ["O", 0.6803, 0.7727, 0.8624], ["O", 0.1565, 0.8382, 0.6848], ["O", 0.2857, 0.5211, 0.5554], ["O", 0.241, 0.5834, 0.7381], ["O", 0.0248, 0.1915, 0.9583], ["Y", 0.93, 0.5673, 0.8083], ["Y", 0.7566, 0.9854, 0.6356], ["O", 0.4022, 0.8257, 0.6034], ["O", 0.7062, 0.7244, 0.4932], ["O", 0.713, 0.487, 0.6552], ["O", 0.7423, 0.588, 0.7678], ["O", 0.2695, 0.016, 0.5698], ["O", 0.4192, 0.4263, 0.6312], ["O", 0.5793, 0.007, 0.5858], ["Y", 0.6732, 0.0902, 0.8923], ["O", 0.1294, 0.6288, 0.4652], ["O", 0.6303, 0.3766, 0.5629], ["O", 0.5887, 0.6384, 0.5755], ["O", 0.6349, 0.1349, 0.4643], ["O", 0.8193, 0.2165, 0.8921], ["O", 0.3696, 0.8766, 0.9792], ["Y", 0.2706, 0.0058, 0.5019], ["O", 0.4757, 0.9849, 0.8729], ["Y", 0.8082, 0.7549, 0.9175], ["Y", 0.0856, 0.6038, 0.6849], ["Y", 0.2732, 0.5211, 0.8079], ["O", 0.1974, 0.3412, 0.7985], ["O", 0.3889, 0.1435, 0.6418], ["O", 0.3403, 0.591, 0.8778], ["O", 0.1748, 0.6587, 0.62], ["O", 0.5429, 0.5111, 0.4882], ["Y", 0.6121, 0.331, 0.637], ["O", 0.7494, 0.0409, 0.8253], ["O", 0.1255, 0.6366, 0.9837], ["O", 0.0973, 0.4146, 0.6627], ["Y", 0.017, 0.243, 0.5166], ["Y", 0.3817, 0.6246, 0.6104], ["O", 0.7525, 0.1895, 0.6132], ["O", 0.0771, 0.8004, 0.5554], ["O", 0.5989, 0.494, 0.8581], ["O", 0.2718, 0.2314, 0.8784], ["Y", 0.2888, 0.7853, 0.7392], ["O", 0.4526, 0.2049, 0.5488], ["O", 0.2825, 0.8131, 0.4844], ["Y", 0.2154, 0.2867, 0.9404], ["Y", 0.4983, 0.9633, 0.7945], ["Ga", 0.4219, 0.0786, 0.5878], ["Y", 0.8837, 0.409, 0.9064], ["O", 0.7737, 0.3203, 0.4886], ["O", 0.084, 0.2737, 0.5803], ["O", 0.7662, 0.2951, 0.7781], ["O", 0.9752, 0.8162, 0.9601], ["O", 0.6111, 0.0617, 0.6821], ["O", 0.2219, 0.0562, 0.9549], ["Y", 0.9005, 0.1998, 0.8256], ["Y", 0.5782, 0.8256, 0.5495], ["O", 0.8812, 0.5785, 0.568], ["O", 0.4853, 0.9663, 0.4944], ["O", 0.4652, 0.495, 0.7801], ["O", 0.1833, 0.8295, 0.8927], ["O", 0.6184, 0.1314, 0.9777], ["Y", 0.7682, 0.6558, 0.6227], ["Y", 0.494, 0.4989, 0.9174], ["O", 0.1158, 0.1583, 0.676], ["O", 0.0482, 0.1546, 0.7717], ["O", 0.3771, 0.3724, 0.4606], ["O", 0.0083, 0.4473, 0.4954], ["Y", 0.0724, 0.8478, 0.8298], ["O", 0.7161, 0.5263, 0.9511], ["Y", 0.4203, 0.4831, 0.7091], ["O", 0.6826, 0.8075, 0.6656], ["Y", 0.793, 0.7794, 0.7283], ["O", 0.8682, 0.119, 0.5348], ["O", 0.2934, 0.4848, 0.9573], ["O", 0.9865, 0.4876, 0.7444], ["Y", 0.1319, 0.6078, 0.9038], ["O", 0.9646, 0.9971, 0.6154], ["O", 0.6537, 0.8402, 0.7773], ["Y", 0.5873, 0.6498, 0.8102], ["Y", 0.4336, 0.3996, 0.5384], ["O", 0.0817, 0.4192, 0.9182], ["O", 0.0594, 0.0193, 0.4886], ["O", 0.153, 0.899, 0.7707], ["Y", 0.3793, 0.801, 0.8847], ["O", 0.7546, 0.9605, 0.9482], ["O", 0.8581, 0.9729, 0.7109], ["O", 0.8945, 0.661, 0.681], ["O", 0.8664, 0.2597, 0.695], ["Ga", 0.1804, 0.1788, 0.8193], ["Y", 0.9581, 0.2074, 0.6317], ["Y", 0.926, 0.9265, 0.5468], ["O", 0.497, 0.7034, 0.9455], ["Ga", 0.402, 0.1394, 0.8615], ["O", 0.0705, 0.0831, 0.8556], ["Y", 0.0418, 0.9987, 0.9202], ["Y", 0.4357, 0.1581, 0.7127], ["O", 0.3037, 0.3163, 0.7075], ["Y", 0.6786, 0.1827, 0.5457], ["O", 0.9285, 0.3921, 0.8392], ["O", 0.3288, 0.0974, 0.8077], ["O", 0.4552, 0.3051, 0.9543], ["O", 0.4234, 0.6844, 0.6833], ["O", 0.908, 0.8892, 0.8761]]}, "structure_after_r2scan": {"lattice_angstrom": [[10.88, 0.0, 0.0], [0.0, 10.88, 0.0], [0.0, 0.0, 30.589]], "sites_fractional": [["Si", 0.9878, 0.9754, 0.4471], ["Si", 0.2672, 0.2693, 0.4396], ["Si", 0.0391, 0.5172, 0.4491], ["Si", 0.2278, 0.7406, 0.4467], ["Si", 0.539, 0.0186, 0.4483], ["Si", 0.7311, 0.2451, 0.4457], ["Si", 0.4809, 0.4783, 0.4398], ["Si", 0.7747, 0.7714, 0.4501], ["Si", 0.1297, 0.3821, 0.3977], ["Si", 0.3816, 0.1173, 0.4027], ["Si", 0.1189, 0.8694, 0.3989], ["Si", 0.3739, 0.6328, 0.4026], ["Si", 0.6239, 0.3726, 0.3971], ["Si", 0.8794, 0.1287, 0.4053], ["Si", 0.6384, 0.878, 0.4021], ["Si", 0.881, 0.6218, 0.4069], ["Si", 0.0004, 0.251, 0.3569], ["Si", 0.2496, 0.9979, 0.357], ["Si", 0.9949, 0.7446, 0.3558], ["Si", 0.2561, 0.5069, 0.3548], ["Si", 0.498, 0.2459, 0.3549], ["Si", 0.7563, 0.0053, 0.3566], ["Si", 0.5039, 0.7541, 0.3577], ["Si", 0.7543, 0.5033, 0.3574], ["Si", 0.125, 0.125, 0.3112], ["Si", 0.375, 0.375, 0.3112], ["Si", 0.125, 0.625, 0.3112], ["Si", 0.375, 0.875, 0.3112], ["Si", 0.625, 0.125, 0.3112], ["Si", 0.875, 0.375, 0.3112], ["Si", 0.625, 0.625, 0.3112], ["Si", 0.875, 0.875, 0.3112], ["Si", 0.0, 0.0, 0.2668], ["Si", 0.25, 0.25, 0.2668], ["Si", 0.0, 0.5, 0.2668], ["Si", 0.25, 0.75, 0.2668], ["Si", 0.5, 0.0, 0.2668], ["Si", 0.75, 0.25, 0.2668], ["Si", 0.5, 0.5, 0.2668], ["Si", 0.75, 0.75, 0.2668], ["Si", 0.125, 0.375, 0.2223], ["Si", 0.375, 0.125, 0.2223], ["Si", 0.125, 0.875, 0.2223], ["Si", 0.375, 0.625, 0.2223], ["Si", 0.625, 0.375, 0.2223], ["Si", 0.875, 0.125, 0.2223], ["Si", 0.625, 0.875, 0.2223], ["Si", 0.875, 0.625, 0.2223], ["Si", 0.0, 0.25, 0.1778], ["Si", 0.25, 0.0, 0.1778], ["Si", 0.0, 0.75, 0.1778], ["Si", 0.25, 0.5, 0.1778], ["Si", 0.5, 0.25, 0.1778], ["Si", 0.75, 0.0, 0.1778], ["Si", 0.5, 0.75, 0.1778], ["Si", 0.75, 0.5, 0.1778], ["Si", 0.125, 0.125, 0.1334], ["Si", 0.375, 0.375, 0.1334], ["Si", 0.125, 0.625, 0.1334], ["Si", 0.375, 0.875, 0.1334], ["Si", 0.625, 0.125, 0.1334], ["Si", 0.875, 0.375, 0.1334], ["Si", 0.625, 0.625, 0.1334], ["Si", 0.875, 0.875, 0.1334], ["Si", 0.9974, 0.0014, 0.0877], ["Si", 0.2498, 0.2499, 0.0871], ["Si", 0.9983, 0.5003, 0.0887], ["Si", 0.2494, 0.7533, 0.0903], ["Si", 0.4999, 0.9981, 0.088], ["Si", 0.747, 0.2502, 0.0891], ["Si", 0.4992, 0.5004, 0.0877], ["Si", 0.7472, 0.7514, 0.0864], ["Si", 0.118, 0.3727, 0.0428], ["Si", 0.3789, 0.1248, 0.0425], ["Si", 0.131, 0.8803, 0.0449], ["Si", 0.371, 0.6295, 0.0453], ["Si", 0.6227, 0.3726, 0.0431], ["Si", 0.8607, 0.118, 0.0434], ["Si", 0.6145, 0.8696, 0.0397], ["Si", 0.8753, 0.625, 0.0427], ["Si", 0.9675, 0.259, 0.0011], ["Si", 0.2723, 0.984, 0.9976], ["Si", 0.0238, 0.7387, 0.0026], ["Si", 0.2272, 0.5265, 0.0027], ["Si", 0.5166, 0.2342, 0.996], ["Si", 0.7144, 0.0165, 0.9956], ["Si", 0.465, 0.7636, 0.9939], ["Si", 0.7654, 0.4793, 0.9995], ["O", 0.1083, 0.6342, 0.8298], ["Y", 0.0817, 0.5801, 0.5588], ["O", 0.5472, 0.1396, 0.7707], ["O", 0.9159, 0.6057, 0.8904], ["Y", 0.2374, 0.298, 0.6363], ["Y", 0.4957, 0.8585, 0.6689], ["Y", 0.7323, 0.1207, 0.7358], ["O", 0.4034, 0.941, 0.7269], ["Y", 0.0544, 0.9939, 0.7154], ["O", 0.5684, 0.3268, 0.7105], ["O", 0.2093, 0.2208, 0.4855], ["Y", 0.188, 0.8447, 0.6128], ["O", 0.8951, 0.7776, 0.7944], ["Y", 0.5806, 0.327, 0.8056], ["O", 0.8811, 0.8762, 0.4669], ["O", 0.7651, 0.8452, 0.5787], ["Y", 0.0966, 0.3093, 0.7317], ["Ga", 0.7741, 0.8651, 0.8258], ["Y", 0.7099, 0.5148, 0.5286], ["Y", 0.7894, 0.4268, 0.7195], ["O", 0.3994, 0.7683, 0.8108], ["O", 0.5417, 0.2165, 0.864], ["O", 0.8688, 0.3697, 0.9854], ["O", 0.6735, 0.7677, 0.8627], ["O", 0.1562, 0.83, 0.6834], ["O", 0.2848, 0.497, 0.5568], ["O", 0.2345, 0.5755, 0.7395], ["O", 0.0203, 0.1915, 0.9579], ["Y", 0.9234, 0.5605, 0.8082], ["Y", 0.7518, 0.9829, 0.6366], ["O", 0.4023, 0.8117, 0.6056], ["O", 0.7078, 0.7189, 0.4936], ["O", 0.7115, 0.4777, 0.6548], ["O", 0.7356, 0.5785, 0.7683], ["O", 0.2677, 0.0055, 0.5733], ["O", 0.4121, 0.427, 0.6382], ["O", 0.5756, 0.0027, 0.5856], ["Y", 0.6717, 0.0794, 0.8918], ["O", 0.1327, 0.6306, 0.465], ["O", 0.6016, 0.3601, 0.5618], ["O", 0.5926, 0.6323, 0.576], ["O", 0.6335, 0.1342, 0.4635], ["O", 0.8145, 0.2094, 0.892], ["O", 0.367, 0.8742, 0.9797], ["Y", 0.2841, 0.0215, 0.5046], ["O", 0.4737, 0.976, 0.8742], ["Y", 0.8001, 0.7459, 0.9181], ["Y", 0.0816, 0.5926, 0.6861], ["Y", 0.2655, 0.5128, 0.8097], ["O", 0.1903, 0.3315, 0.7995], ["O", 0.4055, 0.1673, 0.6373], ["O", 0.3341, 0.587, 0.8789], ["O", 0.1812, 0.6374, 0.6212], ["O", 0.5335, 0.5052, 0.4882], ["Y", 0.6002, 0.3245, 0.6373], ["O", 0.7456, 0.0347, 0.8234], ["O", 0.1255, 0.6327, 0.9844], ["O", 0.083, 0.4042, 0.6631], ["Y", 0.0109, 0.2412, 0.5156], ["Y", 0.3871, 0.6068, 0.6088], ["O", 0.7453, 0.1885, 0.6125], ["O", 0.0675, 0.7807, 0.5603], ["O", 0.5944, 0.4887, 0.8597], ["O", 0.268, 0.2254, 0.8788], ["Y", 0.2825, 0.7785, 0.74], ["O", 0.4302, 0.1735, 0.5378], ["O", 0.2765, 0.8258, 0.4853], ["Y", 0.2113, 0.2832, 0.9404], ["Y", 0.491, 0.9566, 0.7949], ["Ga", 0.42, 0.0745, 0.5879], ["Y", 0.8808, 0.4027, 0.9066], ["O", 0.7688, 0.3193, 0.49], ["O", 0.0778, 0.2733, 0.5793], ["O", 0.76, 0.2863, 0.7793], ["O", 0.973, 0.8051, 0.9588], ["O", 0.6067, 0.0526, 0.6839], ["O", 0.215, 0.0512, 0.9554], ["Y", 0.8973, 0.1938, 0.8259], ["Y", 0.5827, 0.8204, 0.5492], ["O", 0.8743, 0.5598, 0.5689], ["O", 0.4964, 0.9545, 0.4936], ["O", 0.4579, 0.4869, 0.7829], ["O", 0.1769, 0.8257, 0.8926], ["O", 0.6174, 0.1275, 0.9782], ["Y", 0.77, 0.6477, 0.6235], ["Y", 0.4892, 0.496, 0.919], ["O", 0.1149, 0.1539, 0.6753], ["O", 0.0432, 0.1439, 0.7715], ["O", 0.3741, 0.3718, 0.4548], ["O", 0.0121, 0.4469, 0.4949], ["Y", 0.0652, 0.8454, 0.8297], ["O", 0.7163, 0.5279, 0.9522], ["Y", 0.4141, 0.4772, 0.7114], ["O", 0.6817, 0.7987, 0.6655], ["Y", 0.7894, 0.7702, 0.7286], ["O", 0.8621, 0.1136, 0.5328], ["O", 0.2924, 0.4771, 0.9589], ["O", 0.9788, 0.4788, 0.7447], ["Y", 0.1223, 0.6085, 0.9037], ["O", 0.9513, 0.004, 0.6171], ["O", 0.6467, 0.8332, 0.7767], ["Y", 0.581, 0.6423, 0.8107], ["Y", 0.415, 0.3729, 0.5302], ["O", 0.0787, 0.4174, 0.9183], ["O", 0.0633, 0.021, 0.4906], ["O", 0.1409, 0.8884, 0.7689], ["Y", 0.3735, 0.7953, 0.8851], ["O", 0.756, 0.9571, 0.9491], ["O", 0.853, 0.9624, 0.7119], ["O", 0.8953, 0.658, 0.6809], ["O", 0.8602, 0.2453, 0.697], ["Ga", 0.1762, 0.1691, 0.8204], ["Y", 0.9517, 0.2109, 0.6326], ["Y", 0.9307, 0.9253, 0.5504], ["O", 0.4947, 0.7004, 0.9464], ["Ga", 0.3973, 0.1293, 0.8636], ["O", 0.064, 0.0746, 0.8559], ["Y", 0.0332, 0.9929, 0.9208], ["Y", 0.4348, 0.1526, 0.7117], ["O", 0.2968, 0.3084, 0.7087], ["Y", 0.6742, 0.1719, 0.5453], ["O", 0.9246, 0.3854, 0.8395], ["O", 0.3208, 0.0809, 0.811], ["O", 0.4554, 0.3005, 0.9543], ["O", 0.4225, 0.6768, 0.6866], ["O", 0.8997, 0.8837, 0.8764]]}, "definitions": "The barrier for holes is the channel's valence edge less the insulator's, and that for electrons is the insulator's conduction edge less the channel's. By our own rule, the glass's valence edge passes over one filled level for every 20 anions, which in oxides usually puts it 0.2 to 0.7 eV under the highest, and with nitrogen can put it further. Its conduction edge passes over up to as many empty levels that are spread over fewer than ten atoms.", "run_times": ["r²SCAN and HSE06 on the channel's crystal in our DFT code (8 atoms): 26 s on 16 vCPUs (Intel Xeon).", "melt, quench and vibrations of the glass with PET-MAD, 6 runs (100 atoms): 735 to 2,559 s each on 4 vCPUs (AMD EPYC, Intel Xeon).", "r²SCAN relaxation of the glass in our DFT code, 6 runs (100 atoms): 115 to 402 s each on 16 vCPUs (AMD EPYC, Intel Xeon).", "levels of the glass in our DFT code, once with HSE06 and twice with dielectric-dependent PBE0, 6 runs (100 atoms): 218 to 368 s each on 16 vCPUs (AMD EPYC).", "melt and quench of the insulator on the channel with PET-MAD, 10 runs (214 atoms): 876 to 2,015 s each on 16 vCPUs (AMD EPYC).", "r²SCAN relaxation of the stack in our DFT code, 10 runs (214 atoms): 129 to 292 s each on 16 vCPUs (AMD EPYC, Intel Xeon)."]}